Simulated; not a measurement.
{"formula": "Cs2Pb2SeS2", "space_group": "C2/m", "property": "electric field gradients and quadrupole couplings", "method": {"name": "r²SCAN+rVV10", "program": "dft", "known_error": "In our tests on 74 crystals, 83 quadrupole couplings of various elements lay typically 10% from the measured ones, and within 25% four times in five, though small ones can be far off."}, "notes": ["The gradients are for atoms at rest. Vzz is the tensor's principal value of largest size. A coupling is the size of eQVzz/h, for the isotope's tabulated quadrupole moment Q (Stone, IAEA, INDC(NDS)-0833, 2021).", "Spin–orbit coupling is left out, which can move the gradients at and beside Pb. In our tests it moved some heavy elements' by next to nothing, and Bi's in Bi₂Se₃ by over half.", "We haven't compared a gradient at Pb with measurement, so the known error doesn't cover it.", "The remaining notes are on the crystal's structure and ground state.", "Without spin–orbit coupling, the gap in r²SCAN+rVV10 of a compound of Pb, Bi or Po can be far wider than the real one, as it is in PbTe and Bi₂Te₃.", "With spin–orbit coupling a gap in r²SCAN+rVV10 is usually too narrow, so it needn't be nearer the real one than the gap without."], "caution": "Some of these results are doubtful; see the notes after them.", "values": {"sites": {"Cs": {"Vzz_1e21_V_per_m2": -7.09, "asymmetry": 0.52, "isotope": "133Cs", "quadrupole_coupling_size_MHz": 0.588, "highest_NQR_line_MHz": 0.123}, "Pb": {"Vzz_1e21_V_per_m2": -7.92, "asymmetry": 0.69}, "Se": {"Vzz_1e21_V_per_m2": 34.3, "asymmetry": 0.26}, "S": {"Vzz_1e21_V_per_m2": -6.87, "asymmetry": 0.86, "Vzz_axis": "at 86° to its shortest bond (to Pb)", "isotope": "33S", "quadrupole_coupling_size_MHz": 11.5, "highest_NQR_line_MHz": 6.44}}}, "structure": {"cell": {"a": 13.824, "b": 4.107, "c": 10.084, "beta": 121.57}, "sites": [["Cs", "4i", 0.443, 0, 0.6654], ["Pb", "4i", 0.231, 0, 0.1272], ["Se", "2a", 0, 0, 0], ["S", "4i", 0.1912, 0, 0.6684]], "relaxed_in": "r²SCAN+rVV10", "starting_structure": "a calculated one from the Alexandria database"}, "ground_state": {"method": "r²SCAN+rVV10", "program": "dft", "energy_above_hull_meV_per_atom": 25, "magnetic_order": "none"}, "notes_on_the_results": {"notes": ["By Löwdin's projections, S's p orbital along the axis of Vzz holds 1.69 electrons, and the two across it 1.48 each on average. These counts move charge from anions to cations, so they compare only between sites with like neighbours, and to about 0.03 electron. In our tests such counts followed large changes of a gradient, but not always those of about 10%.", "Where the asymmetry is near 1, Vzz's sign and axis say little."]}, "run_times": {"this_property": ["r²SCAN+rVV10 single point with electric field gradients (7 atoms, 180 k-points): 38 s on 4 vCPUs (Intel Xeon).", "r²SCAN+rVV10 single point (7 atoms, 180 k-points): 51 s on 4 vCPUs (Intel Xeon).", "Together these used 5.9 vCPU-minutes."]}}